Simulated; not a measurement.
{"title": "H• breaking the last Si–Si back bond of (*Si)SiH₃, on Si₀.₅Ge₀.₅(100)-(2×1), with one H on each dimer atom (after 2 H₂), at site 2", "sort": "a radical's attack on the last back bond", "process": "chemical etching, by neutral molecules or atoms in a vacuum, with no ions, light or solvent", "equation": "(*Si)SiH₃ + H(g) → *Si• + SiH₄(g)", "notation": "A star marks an atom that is bound to the rest of the solid, a dot a dangling bond, and (g) one molecule or atom in the gas.", "surface": "Si₀.₅Ge₀.₅(100)-(2×1), with one H on each dimer atom. The surface had already been through (*Ge)(*GeH)(*Si)SiH + H₂(g) → (*Ge)(*Si)SiH₂ + *GeH₂. Then came (*Ge)(*Si)SiH₂ + H₂(g) → (*Si)SiH₃ + *GeH. Each earlier step gave the lowest such product that a search found, whatever its barrier.", "molecules": ["H, hydrogen atom"], "series": [{"series": "A radical breaks one of a surface atom's bonds (the etchant: H; the atom's end groups: H₃; the atom's bonds to the solid: 1; the atom that the radical attacks: the reacting one; the earlier steps: 2 × H₂; the kind of bond: one to the solid)", "what_changes": "the surface and its site", "here": "Si₀.₅Ge₀.₅(100)-(2×1), with one H on each dimer atom; site 2; (*Si)SiH₃; bond to *Si (a back bond)"}, {"series": "A radical breaks one of a surface atom's bonds (the etchant: H; the surface: Si₀.₅Ge₀.₅(100)-(2×1), with one H on each dimer atom; the site: 2; the atom's end groups at first: H; the atom that the radical attacks: the reacting one; the kind of bond: one to the solid; the earlier steps' gas: H₂)", "what_changes": "the number of earlier steps on that atom, and where an atom has unlike bonds the one that breaks", "here": "2, (*Si)SiH₃, bond to *Si (a back bond)"}], "method": {"slab": "The slab was cut from the bulk crystal, with 7 atomic layers and an H-capped back. The lowest 2 layers and their H are held. For this record DFT relaxed all but the 32 held atoms of the slab's 84 (Ge₂₈Si₂₈H₂₈), in a periodic cell of 11.07 by 11.07 Å at 90° (1.22 nm²) that is 25 Å high.", "dft": "Plane-wave PAW DFT, with a cutoff of 510 eV (around which the plane waves fade out), a 2×2 mesh of k-points shifted from Γ by 0.5 and 0.5 of a step, Gaussian smearing of 0.01 eV and a dipole correction. Each gas is one molecule in a box, at the same cutoff. Structures were converged on r²SCAN+rVV10's own forces, to 0.03 eV/Å unless a doubt says otherwise, by our optimiser, in which a learned potential only chooses the next point. Each energy is then a single point with a search for lower electronic states, magnetic ones included. The values in HSE06-D3(BJ), rev-vdW-DF2 and RPBE are such single points on r²SCAN+rVV10's structures, and not those methods' own minima or saddles. RPBE has no dispersion term, so can put a state that dispersion binds, as it does a large adsorbed molecule, far too high.", "search": "Paths were searched with the potential PET-MAD (PET-MAD-S 1.6, learned from r²SCAN without spin), with D3(BJ) added. From 1 choice of reacting atoms it relaxed 80 poses with the bonds half made, tried to climb from 3 of them to saddles, and drove the bonds from 10 other starts, and found 10 paths, repeats included. One of the lowest paths was then tried in DFT. A lower path, or another reaction altogether, may exist. Any barrier between the gas and the path's start wasn't searched for in DFT. Beside those counts, a second search from 22 new starts, with another learned potential, offered DFT one further path. Paths that begin after some other reaction were refused. The lowest product was also sought by a second search, from new starts.", "zero_point_terms": "They are harmonic, from the vibrations of 10 atoms at and around the reacting bonds, with all the others held.", "warnings": "The optimiser's points go through the program's interface for dynamics, which can warn of a trajectory's energy whenever the search jumps to an unrelated structure. A real change of electronic state at a given structure shows against its single point, and is then listed as a doubt."}, "known_errors": ["For five abstractions of H from silanes and germane by H or Br atoms in the gas, whose measured activation energies are 0.03 to 0.22 eV, r²SCAN+rVV10 and HSE06-D3(BJ) gave no barrier, and CCSD(T) on r²SCAN+rVV10's paths was 67% too low, so all missed our mark. The highest step of one atom's removal didn't predict the measured activation energies of eight whole etches of Si and SiO₂, and missed our mark. Three of those, all by halogens or their atoms, had a stage for which no path to a stable product was found, and the other five were off by 0.8 eV on average (about 80%).", "In a random 44 steps with a whole barrier, a harder search from another seed moved that by a mean 0.04 eV (3%), and lowered no highest saddle by over 0.05 eV, but in two it found only a barrier 0.3 or 0.5 eV (5 or 48%) higher. Of eight with a partial or stray path, it lowered one by 1.05 eV (75% of those barriers' mean). Of 11 with no barrier, it gave a saddle in one. ", "Energies are electronic ones, extrapolated to no smearing, with no zero-point, thermal or entropy terms and no spin–orbit coupling. They hold for this slab and coverage, and the slab's size wasn't varied for this case.", "A surface that earlier steps prepared may not be in its lowest form. ", "The earlier steps leave the group in a pit, where its neighbours' new atoms can press on it, and its leaving relieves that strain. "], "doubts": ["Semilocal DFT spreads an unpaired electron too widely, which usually lowers a radical's barriers, and can remove them.", "The alloy is one random arrangement, with each layer half Ge and every dimer Si–Ge, whereas Ge gathers at a real face."], "reacting_bonds": {"mechanism_searched": "The radical binds to the reacting Si atom, and the bond parts. An attack on the bond's other atom is another step.", "site_and_mechanism": "directly", "bonds_to_form": ["Si49–H85"], "bonds_to_break": ["Si49–Si42"]}, "outcome": "No barrier was found along this path. DFT followed it downhill to the reacted state. It starts 0.04 eV below the reactants apart, with the gas's nearest atom 2.6 Å from one of the surface's. The step's largest rise is from the path's end to the products apart.", "values": [{"quantity": "barrier from the path's start to its end", "definition": "No saddle was found, in r²SCAN+rVV10. The other methods didn't test that.", "eV": {"r²SCAN+rVV10": 0.0}}, {"quantity": "largest rise", "definition": "Each method's own largest rise from one state to a later one, between the reactants and the products, among the states that it calculated. In r²SCAN+rVV10 it's from the path's end to the products apart.", "eV": {"r²SCAN+rVV10": 0.24, "HSE06-D3(BJ)": 0.36, "rev-vdW-DF2": 0.25, "RPBE": 0.0}, "agreement": "The slab's 3 methods with dispersion span 0.12 eV, or 50% of r²SCAN+rVV10's value.", "zero_point_term_to_add_eV": {"r²SCAN+rVV10": -0.03}}, {"quantity": "reaction energy", "definition": "The energy of the products apart less that of the reactants apart. It's negative where the step releases energy. The surface after was relaxed from this path's end, and may not be in its lowest form.", "eV": {"r²SCAN+rVV10": -1.41, "HSE06-D3(BJ)": -1.17, "rev-vdW-DF2": -1.53, "RPBE": -1.98}, "agreement": "The slab's 3 methods with dispersion agree on the sign, and span 0.36 eV, or 26% of r²SCAN+rVV10's value. RPBE, without dispersion, has the same sign as r²SCAN+rVV10.", "zero_point_term_to_add_eV": {"r²SCAN+rVV10": 0.14}}, {"quantity": "reaction energy before anything leaves", "definition": "The energy of the path's end less that of the reactants apart.", "eV": {"r²SCAN+rVV10": -1.65, "HSE06-D3(BJ)": -1.54, "rev-vdW-DF2": -1.78, "RPBE": -1.79}, "agreement": "The slab's 3 methods with dispersion agree on the sign, and span 0.24 eV, or 15% of r²SCAN+rVV10's value. RPBE, without dispersion, has the same sign as r²SCAN+rVV10.", "zero_point_term_to_add_eV": {"r²SCAN+rVV10": 0.18}}, {"quantity": "desorption energy of what leaves", "definition": "The energy of the products apart less that of the path's end. It includes the surface's relaxation afterwards, and no barrier to it was searched for.", "eV": {"r²SCAN+rVV10": 0.24, "HSE06-D3(BJ)": 0.36, "rev-vdW-DF2": 0.25, "RPBE": -0.18}, "agreement": "The slab's 3 methods with dispersion agree on the sign, and span 0.12 eV, or 50% of r²SCAN+rVV10's value. RPBE, without dispersion, has the opposite sign to r²SCAN+rVV10.", "zero_point_term_to_add_eV": {"r²SCAN+rVV10": -0.03}}], "notes": ["A separate search over sites and conformers found no product of this equation alone that lies more than 0.05 eV below this path's."], "states": {"about": "All of these are r²SCAN+rVV10's, unless a key names another method. An atom's number is its place in the cell, and a bonded neighbour is any atom within about 1.3 times the sum of the covalent radii, which at a saddle can be a mere contact. Energies count from the surface before the step, with any arriving gas far away. Stiff vibrations are the harmonic ones above 1300 cm⁻¹, of the atoms around the reacting bonds alone. Bader's charges are left out where their basins were doubtful, and on a slab with covalent bonds between like atoms, where their signs can mislead. Löwdin's are on another scale, and are too positive by the electrons that their orbitals miss, as their mean shows. Atoms' moments are Hirshfeld's. A slab's gap and edges are those of the whole thin slab at its k-points, surface states and underside included, so they aren't the material's own. Those points omit Γ, so they can overstate even the slab's gap, and serve only to compare states. Where a molecule has no bound empty level, its LUMO is a state of its box. The dipole is the whole cell's, and is positive where its positive end is on top.", "in_order": [{"state": "the surface before the step", "is": "a minimum", "lengths_Å": {"Si49–Si42": 2.35}, "stiff_vibrations_per_cm": [2057, 2162, 2197, 2210], "bonded_neighbours_Å": {"Si42": "Si49 2.35, Si34 2.37, Si37 2.39, Ge50 2.40", "Si49": "H81 1.49, H73 1.49, H83 1.49, Si42 2.35"}, "loewdin_charges_e": {"Si42": 0.01, "Si49": 0.4, "mean of all atoms": 0.03}, "gap_eV": {"r²SCAN+rVV10": 1.8, "HSE06-D3(BJ)": 2.2}, "band_edges_from_the_vacuum_eV": {"r²SCAN+rVV10": {"highest_filled": -5.1, "lowest_empty": -3.3}, "HSE06-D3(BJ)": {"highest_filled": -5.31, "lowest_empty": -3.11}}, "dipole_e_Å": -0.01}, {"state": "the arriving gas", "is": "an atom of H", "bonded_neighbours_Å": {"H85": "none"}, "loewdin_charges_e": {"H85": 0.0, "mean of all atoms": 0.0}, "moments_muB": {"molecule": 1.0, "H85": 1.0}}, {"state": "the path's start", "is": "no minimum, but the point from which DFT's free relaxation began, as the potential's search placed it", "energy_eV": -0.04, "lengths_Å": {"Si49–H85": 3.15, "Si49–Si42": 2.36}}, {"state": "the path's end", "is": "a minimum", "energy_eV": -1.65, "lengths_Å": {"Si49–H85": 1.48, "Si49–Si42": 4.09}, "stiff_vibrations_per_cm": [2060, 2213, 2220, 2224, 2227], "bonded_neighbours_Å": {"Si42": "Si37 2.33, Si34 2.36, Ge50 2.39", "Si49": "H85 1.48, H73 1.48, H81 1.48, H83 1.48", "H85": "Si49 1.48"}, "loewdin_charges_e": {"Si42": 0.03, "Si49": 0.53, "H85": -0.07, "mean of all atoms": 0.03}, "moments_muB": {"cell": -1.0, "Si42": -0.53}, "gap_eV": {"r²SCAN+rVV10": 0.85, "HSE06-D3(BJ)": 1.16}, "dipole_e_Å": 0.02}, {"state": "the surface after the step", "is": "a minimum", "stiff_vibrations_per_cm": [2066], "bonded_neighbours_Å": {"Si42": "Si37 2.34, Si34 2.36, Ge50 2.39"}, "loewdin_charges_e": {"Si42": 0.03, "mean of all atoms": 0.03}, "moments_muB": {"cell": -1.0, "Si42": -0.54}, "gap_eV": {"r²SCAN+rVV10": 0.85, "HSE06-D3(BJ)": 1.16}, "band_edges_from_the_vacuum_eV": {"r²SCAN+rVV10": {"highest_filled": -4.77, "lowest_empty": -3.92}, "HSE06-D3(BJ)": {"highest_filled": -4.95, "lowest_empty": -3.79}}, "dipole_e_Å": 0.01}, {"state": "the leaving gas", "is": "a molecule of SiH₄", "lengths_Å": {"Si49–H85": 1.48}, "stiff_vibrations_per_cm": [2237, 2242, 2242, 2242], "bonded_neighbours_Å": {"Si49": "H73 1.48, H85 1.48, H81 1.48, H83 1.48", "H85": "Si49 1.48"}, "loewdin_charges_e": {"Si49": 0.56, "H85": -0.08, "mean of all atoms": 0.05}, "homo_lumo_gap_eV": {"r²SCAN+rVV10": 8.8, "HSE06-D3(BJ)": 8.98}}]}, "structures": {"about": "Positions in Å of the reacting groups and the atoms that hold them, with the vacuum along +z. The minima and saddles are r²SCAN+rVV10's. The slab is periodic in its plane, so two bonded atoms may be printed a cell apart.", "the path's start": "Si34 5.57 8.37 12.60; Si37 8.18 5.49 12.50; Si42 6.97 6.99 13.92; Si49 5.62 6.73 15.84; Ge50 8.88 7.84 15.10; H73 6.09 5.68 16.79; H81 4.17 6.59 15.59; H83 5.82 8.06 16.49; H85 5.53 6.94 18.99", "the path's end": "Si34 5.53 8.33 12.63; Si37 8.25 5.51 12.41; Si42 7.01 6.92 13.81; Si49 4.82 6.64 17.25; Ge50 8.80 7.79 15.13; H73 5.92 5.65 17.38; H81 3.58 5.95 16.82; H83 5.19 7.66 16.23; H85 4.60 7.32 18.55"}, "run_times": ["search for the lowest product with the learned potential PET-MAD and D3(BJ), 3 runs (82 to 85 atoms): 92 to 168 s each on 16 vCPUs (AMD EPYC).", "r²SCAN+rVV10 relaxation, with the learned potential PET-MAD choosing the steps, 9 runs (80 to 85 atoms): 28 to 706 s each on 16 vCPUs (AMD EPYC, Intel Xeon, Intel Xeon 6975P-C).", "r²SCAN+rVV10 single point, with a search for lower electronic states, 11 runs (80 to 85 atoms): 54 to 573 s each on 16 vCPUs (AMD EPYC, Intel Xeon).", "r²SCAN+rVV10 relaxation of a molecule in the DFT code, with the learned potential PET-MAD choosing the steps, 4 runs (1 to 5 atoms): 10 to 36 s each on 8 vCPUs (AMD EPYC).", "r²SCAN+rVV10 single point of a molecule in the DFT code, with a search for lower electronic states, 4 runs (1 to 5 atoms): 16 to 39 s each on 8 vCPUs (AMD EPYC).", "relaxations with the learned potential PET-MAD and D3(BJ) (84 atoms): 88 s on 8 vCPUs (AMD EPYC).", "search for the step's paths with the learned potential PET-MAD and D3(BJ) (85 atoms): 454 s on 16 vCPUs (AMD EPYC).", "starts for a second search with the learned potential PET-MAD and D3(BJ) (85 atoms): 89 s on 8 vCPUs (AMD EPYC).", "searches for saddles and their ends with a learned potential, and not DFT (85 atoms): 10 s on one shared H100.", "single points on a second search's paths with the learned potential PET-MAD and D3(BJ) (85 atoms): 28 s on 4 vCPUs (Intel Xeon).", "r²SCAN+rVV10 search for saddles and their ends in the DFT code, with the learned potential PET-MAD choosing the steps (85 atoms): 661 s on 16 vCPUs (AMD EPYC).", "first guesses at the step's saddles with the learned potential PET-MAD and D3(BJ) (85 atoms): 150 s on 16 vCPUs (AMD EPYC).", "relaxations with a learned potential, and not DFT (80 atoms): 6 s on one shared H100.", "checks of the proposed structures with the learned potential PET-MAD and D3(BJ) (85 atoms): 25 s on 8 vCPUs (AMD EPYC).", "rev-vdW-DF2 single point of a molecule in the DFT code, with a search for lower electronic states, 2 runs (1 to 5 atoms): 11 to 13 s each on 8 vCPUs (AMD EPYC).", "RPBE single point of a molecule in the DFT code, with a search for lower electronic states, 2 runs (1 to 5 atoms): 8 s each on 8 vCPUs (AMD EPYC).", "HSE06-D3(BJ) single point of a molecule in the DFT code, with a search for lower electronic states, 2 runs (1 to 5 atoms): 8 to 15 s each on 8 vCPUs (AMD EPYC).", "rev-vdW-DF2 single point, with a search for lower electronic states (84 atoms): 87 s on 16 vCPUs (AMD EPYC).", "RPBE single point, with a search for lower electronic states (84 atoms): 84 s on 16 vCPUs (Intel Xeon).", "HSE06-D3(BJ) single point, with a search for lower electronic states (84 atoms): 16 s on one H200.", "rev-vdW-DF2 single points on 2 structures in the DFT code, with a search for lower electronic states (85 atoms): 262 s on 16 vCPUs (AMD EPYC).", "RPBE single points on 2 structures in the DFT code, with a search for lower electronic states (85 atoms): 176 s on 16 vCPUs (AMD EPYC).", "HSE06-D3(BJ) single points on 2 structures in the DFT code, with a search for lower electronic states (85 atoms): 28 s on one H200.", "r²SCAN+rVV10 force constants by finite differences in the DFT code, 3 runs (80 to 85 atoms): 627 to 2,554 s each on 16 vCPUs (AMD EPYC, Intel Xeon).", "r²SCAN+rVV10 force constants by finite differences in the DFT code, 2 runs (1 to 5 atoms): 29 to 60 s each on 8 vCPUs (AMD EPYC)."]}